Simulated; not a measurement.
{"formula": "TlCeMo2O8", "space_group": "P-3m1", "property": "refractive index and optical absorption", "method": {"name": "r²SCAN+U by independent particles, moved to HSE06's gap, without excitons, local fields, phonons or spin–orbit coupling", "program": "dft", "known_error": "We have no test on magnets, and in our tests on 54 other crystals with direct gaps over 1.2 eV, it missed the refractive index measured below the gap by 3% on average."}, "notes": ["Spin–orbit coupling, which is left out, splits a partly filled f shell, and may change the gap and this spectrum markedly.", "The onsets share the error of HSE06's gap. We have no test on such magnets, and in our tests on 44 magnetic insulators of 3d metals HSE06 missed the measured gap by 0.7 eV on average.", "The remaining notes are on the crystal's structure and ground state.", "In our tests on UO₂, CeO₂ and CeF₃, the gap in r²SCAN+U was about 1 to 3 eV too narrow (against the measured gaps in Chen and Kaltsoyannis, J. Phys. Chem. C 126, 11426, 2022; Lukens et al., Chemical Science, 2023; and Itoh et al., Journal of Luminescence, 2009).", "r²SCAN+U can choose the wrong magnetic order, or give one to a crystal that really has none."], "caution": "Some of these results are doubtful; see the notes after them.", "values": {"refractive_index_at_long_wavelengths": 1.83, "electronic_permittivity": 3.34, "refractive_index_at_589_nm": 1.86, "refractive_index_at_589_nm_by_polarisation": {"across c": 1.85, "along c": 1.89}, "birefringence_at_long_wavelengths": 0.045, "birefringence_at_589_nm": 0.046, "abbe_number": 33, "onset_of_direct_absorption_at_1_per_μm_eV": 5.87, "onset_above_band_gap_eV": 2.89, "onset_of_direct_absorption_at_10_per_μm_eV": 6.24, "direct_absorption_at_589_nm_per_μm": 0, "efficiency_of_an_ideal_solar_cell_0.5_μm_thick_by_direct_absorption_percent": 0.8}, "structure": {"cell": {"a": 6.095, "c": 7.675}, "sites": [["Tl", "1a", 0, 0, 0], ["Ce", "1b", 0, 0, 0.5], ["Mo", "2d", "1/3", "2/3", 0.2269], ["O", "2d", "1/3", "2/3", 0.0028], ["O", "6i", 0.1738, 0.8262, 0.3038]], "relaxed_in": "r²SCAN+U (U = 1 eV on Ce and 2.7 eV on Mo)", "starting_structure": "a calculated one from the Alexandria database"}, "ground_state": {"method": "r²SCAN+U", "program": "dft", "energy_above_hull_meV_per_atom": 44, "magnetic_order": "ferromagnetic", "kind_of_order_is_decided_in_this_method": false}, "notes_on_the_results": {"notes": ["Every transition is moved up by 1.57 eV, which makes the least direct gap 2.99 eV, as in HSE06. That is also its band gap, to within 0.02 eV.", "The transition across r²SCAN+U's least direct gap, at A, is forbidden or nearly so: its Kane energy 2|p|²/m is under 0.01 eV. The first transition at that point whose mean Kane energy is 1 eV or more lies 2.88 eV higher.", "Direct absorption that is under 1 per μm, but can still matter in a thick piece, begins at the least direct gap of 2.99 eV.", "Some polarisation reaches 1 per μm at 3.16 eV, and each has done so by 5.87 eV. But they don't all reach it at once until 6.17 eV. By axis, it is first reached at 5.86 eV across c and 3.16 eV along c.", "Up to 10 eV, the mean ε₂, smoothed by 0.1 eV, has peaks of 6.2 at 6.7 eV, 4.0 at 7.7 eV and 6.4 at 9.6 eV.", "Sunlight (AM1.5G) offers 2.0 mA/cm² above the band gap of 2.98 eV, of which a film 500 nm thick on a mirror, with no reflection at its front, absorbs 0.3. With only the radiative loss of a perfect absorber with that gap, a film's efficiency would be 0.8%. That is as uncertain as the absorption near the edge.", "The shift exceeds the gap that it corrects, so the strength of the absorption near the edge is uncertain. Where that absorption is strong, the index is uncertain too, even at long wavelengths. In a magnet one shift for all transitions is crude, and those within an ion's own shell, which colour many such crystals, are missing. With Tl, spin–orbit coupling could lower the edge by anything from almost nothing to about 1.2 eV, and no value from this spectrum is corrected for that. If p, d or f levels of Tl form a band edge, spin–orbit coupling mixes them, which can brighten a weak or forbidden transition, though not one that parity forbids, and can shrink the spread between polarisations. r²SCAN+U misplaces the f levels of Ce, so the transitions from or to them are unreliable.", "The remaining notes are on the crystal's structure and ground state.", "The crystal lies 44 meV per atom above another structure of this formula, one from the Materials Project in space group Pbcn.", "The magnetic order is undecided, since the lowest states are too close to rank with confidence."]}, "run_times": {"this_property": ["HSE06 single point with band energies (12 atoms, 36 k-points, bands at 3 k-points, spin-polarised): 2.0 min on 16 vCPUs (Intel Xeon).", "r²SCAN+U single point with independent-particle optics, 2 runs (12 atoms, 144 k-points, spin-polarised): 90 s (1 k-point for the optics, 40 empty bands) and 19 min (70 empty bands, k·p interpolation between the k-points) on 4 vCPUs (Intel Xeon).", "Together these used 1.9 vCPU-hours."]}}